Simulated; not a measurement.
{"formula": "KHgIn3", "space_group": "I4mm", "property": "orbital make-up of the electronic states", "method": {"name": "r²SCAN, with Löwdin's projections of the states", "program": "our DFT code", "known_error": "In our tests on 61 crystals, our DFT code and VASP agreed within 0.05 eV on a centre and 1 point on a share nine times in ten, but another choice of orbitals often changes a share by 10 to 60% of itself, and typically moves a centre by 0.1 eV, or by 0.3 for an early metal's d and 0.7 for a metal's p."}, "notes": ["Our DFT code projects the states on free atoms' orbitals, made orthogonal by Löwdin's method, and our own script averages over energy, so counts and shares are approximate.", "A shell's centre is the mean energy of the middle 80% of its filled states, over all its element's atoms, and its marks are the means around their 10% and 90% points. Its count includes its share of the bonds, so a formally empty shell has one too.", "Energies are from the Fermi level, and states are counted down to −17 eV. A shell may have gaps between its marks, so its centre is a mean and needn't be a level. Weight in a distant band can pull a mark far out, and the centre too.", "Densities of states are of both spins, and are converged to about 5%, except beside narrow peaks and in dips. Those at the Fermi level are averaged over about 0.1 eV, so beside a steep edge they take in its tail.", "The empty d shell of K isn't projected on, though those of Ca, Sr and Ba are. So the other atoms' figures take in part of that weight, and can read up to about a fifth higher than they would beside one of those three.", "The rest of the states lies in shells that aren't named, such as most elements' outer s, or in no orbital, as between the atoms. Most metals' empty p shells aren't projected on, so their neighbours' counts and shares take in part of that weight.", "These states are calculated without spin–orbit coupling, which would split Hg 5d and In 5p."], "values": {"filled_shells": {"K 3p": {"electrons_per_atom": 6.0, "centre_eV": -14.86, "lower_mark_eV": -15.0, "upper_mark_eV": -14.8}, "Hg 5d": {"electrons_per_atom": 9.9, "centre_eV": -7.6, "lower_mark_eV": -7.9, "upper_mark_eV": -7.2}, "In 5s": {"electrons_per_atom": 1.3, "centre_eV": -5.17, "lower_mark_eV": -8.4, "upper_mark_eV": -1.7}, "In 5p": {"electrons_per_atom": 2.2, "centre_eV": -2.66, "lower_mark_eV": -7.1, "upper_mark_eV": -0.4}}, "states_at_the_fermi_level_per_eV_per_atom": 0.43, "mean_states_per_eV_per_atom_in_ranges_from_the_fermi_level": {"−1.5 to 0 eV": 0.46, "−0.3 to 0 eV": 0.45, "0 to 0.3 eV": 0.42, "0 to 1.5 eV": 0.29}, "shares_at_the_fermi_level_percent": {"In 5p": 77, "In 5s": 11, "Hg 5d": 1, "the rest": 11}, "states_at_the_fermi_level_per_eV_per_atom_of_its_element": {"Hg 5d": 0.023, "In 5s": 0.077, "In 5p": 0.55}}, "structure": {"cell": {"a": 4.773, "c": 12.835}, "sites": [["K", "2a", 0, 0, 0], ["Hg", "2a", 0, 0, 0.3969], ["In", "2a", 0, 0, 0.6159], ["In", "4b", 0, 0.5, 0.2573]], "relaxed_in": "r²SCAN", "starting_structure": "a calculated one from the Alexandria database"}, "ground_state": {"method": "r²SCAN", "program": "our DFT code", "energy_above_hull_meV_per_atom": 15, "magnetic_order": "none"}, "notes_on_the_results": {"notes": ["Within 1.5 eV of the Fermi level the density of states, per eV and atom and averaged over about 0.1 eV, is highest (0.57) at −0.80 eV. It stays above half of that from −1.63 to +0.38 eV, which reaches beyond those 1.5 eV. Within 1.5 eV of the Fermi level it is lowest (0.20) at +1.30 eV."]}, "run_times": {"this_property": ["Our DFT code, r²SCAN single point with density of states (5 atoms, 8×8×8 k-mesh, 15×15×15 k-mesh for the density of states): 23 s on 16 vCPUs (Intel Xeon)."]}}